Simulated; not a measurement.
{"formula": "Y4As3", "space_group": "R-3m", "property": "Bader charges", "method": {"name": "r²SCAN+rVV10, with Bader's analysis of the density", "program": "our DFT code", "known_error": "In our tests on over 100 crystals, our DFT code's and VASP's mean charges of an element differed by 0.01 e in the median, and by about 0.3 e at most, in perchlorates, where our DFT code's match a calculation with all the electrons."}, "notes": ["Sites are numbered by element in the order of the structure's list, and are given only where an element's atoms differ by 0.05 e or more.", "A Bader charge is not an oxidation state: in a salt it's usually smaller, and in an alloy it also counts how the atoms share the space.", "Our own script averages the atoms' charges, and gives any maximum of the density on a bond between two like atoms of a non-metal or metalloid to those atoms.", "Electrons between the atoms, as in an electride, count as an atom's unless the density has a maximum there."], "caution": "The crystal's structure or ground state is in some doubt; see the notes after the results.", "values": {"mean_charges_e": {"Y": 1.44, "As": -1.92}, "charges_of_unlike_sites_e": {"Y1": 1.09, "Y2": 1.79, "As1": -1.86, "As2": -1.95}, "mean_basin_volumes_Å3": {"Y": 21.4, "As": 33.7}}, "structure": {"cell": {"a": 4.064, "c": 39.206}, "sites": [["Y", "6c", 0, 0, 0.1265], ["Y", "6c", 0, 0, 0.2913], ["As", "3a", 0, 0, 0], ["As", "6c", 0, 0, 0.4196]], "relaxed_in": "r²SCAN+rVV10", "starting_structure": "a calculated one from the Open Quantum Materials Database"}, "ground_state": {"method": "r²SCAN+rVV10", "program": "our DFT code", "energy_above_hull_meV_per_atom": 51, "magnetic_order": "antiferromagnetic"}, "notes_on_the_results": {"notes": ["The remaining notes are on the crystal's structure and ground state.", "Only some starts reach its moments, and DFT often gives such a metal moments that the real one lacks, so this one's may not be real."]}, "run_times": {"this_property": ["Our DFT code, r²SCAN+rVV10 single point with Bader charges, 2 runs (7 atoms, 432 k-points, spin-polarised): 47 to 67 s each on 16 vCPUs (Intel Xeon)."]}}